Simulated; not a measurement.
{"formula": "La2InGaO6", "space_group": "P2_1/c", "property": "effective masses", "method": {"name": "r²SCAN without spin–orbit coupling or phonons, as the bare bands' conductivity masses, averaged over each edge's carriers at 300 K", "program": "The DFT code and BoltzTraP2 26.3.1", "known_error": "We have no test on bands as narrow as its holes', whose masses depend strongly on the functional, and whose real carriers often hop as small polarons, while in our tests the electrons' masses of 12 semiconductors were 8% off HSE06's."}, "notes": ["A carrier's mass is the harmonic mean over directions.", "The distance to the next band is the least at one k-point, among the states within 0.1 eV of the edge.", "Coordinates of k are in the reciprocal axes of the conventional cell.", "The remaining notes are on the crystal's structure and ground state.", "The gap in r²SCAN is typically 20 to 30% too narrow, by our tests."], "caution": "Some of these results are doubtful; see the notes after them.", "values": {"electron_mass_mₑ": 0.52, "electron_masses_by_direction_mₑ": {"along b": 0.43, "at 6° from the normal to the ab plane": 0.55, "at 6° from a": 0.6}, "electron_density_of_states_mass_mₑ": 0.52, "effective_density_of_conduction_states_at_300_K_per_cm3": 9.3e+18, "conduction_bottom_at": "Γ", "distance_to_the_next_conduction_band_eV": 1.31, "hole_mass_mₑ": 3.4, "hole_masses_by_direction_mₑ": {"along b": 2.7, "at 5° from [10−1]": 3.5, "at 25° from the normal to the bc plane": 4.4}, "hole_density_of_states_mass_mₑ": 8.5, "effective_density_of_valence_states_at_300_K_per_cm3": 6.3e+20, "valence_top_at": "zone-boundary point k = (0.5, 0.5, −0.5)", "distance_to_the_next_valence_band_eV": 0.0}, "structure": {"cell": {"a": 5.632, "b": 5.736, "c": 9.779, "beta": 124.8}, "sites": [["La", "4e", 0.2616, 0.0436, 0.7503], ["In", "2a", 0, 0, 0], ["Ga", "2d", 0.5, 0, 0.5], ["O", "4e", 0.1682, 0.0275, 0.2604], ["O", "4e", 0.2652, 0.6973, 0.048], ["O", "4e", 0.3551, 0.216, 0.051]], "relaxed_in": "r²SCAN", "starting_structure": "a calculated one from the Alexandria database"}, "ground_state": {"method": "r²SCAN", "program": "dft", "energy_above_hull_meV_per_atom": 24, "magnetic_order": "none"}, "notes_on_the_results": {"notes": ["Two bands meet at the valence top.", "HSE06 puts the valence top at Γ, so the holes' masses may differ from these."]}, "run_times": {"this_property": ["r²SCAN single point with band energies, 6 runs (20 atoms, 36 k-points): from 7 s (bands at 41 k-points) to 26 s (bands at 320 k-points) on 16 vCPUs (AMD EPYC), summing to 1.9 min.", "BoltzTraP2, band interpolation and Boltzmann transport (20 atoms, 9 bands, 612 irreducible k-points): 41 s on 4 vCPUs (AMD EPYC).", "Together these used 33 vCPU-minutes."]}}